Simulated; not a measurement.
{"formula": "KBa2MnCl8", "space_group": "P-1", "property": "band gap", "method": {"name": "HSE06, without phonons or spin–orbit coupling", "program": "dft", "known_error": "In our tests on 44 magnetic insulators of 3d metals, HSE06 missed the measured gap, mostly an edge of absorption, by 0.7 eV on average, and was usually too wide."}, "notes": ["The least direct gap is taken within one spin.", "HSE06's band edges were sought on its k-mesh, at points where the ground state's bands lie at or near their edges, and where its own levels pointed to a narrower gap. So a place that symmetry doesn't fix is usually taken from those bands, and is only rough.", "Coordinates of k are in the reciprocal axes of the conventional cell.", "The remaining notes are on the crystal's structure and ground state.", "r²SCAN+U+rVV10 can choose the wrong magnetic order, or give one to a crystal that really has none."], "caution": "The crystal's structure or ground state is in some doubt; see the notes after the results.", "structure": {"cell": {"a": 5.847, "b": 6.837, "c": 8.695, "alpha": 89.17, "beta": 74.16, "gamma": 85.49}, "sites": [["K", "1a", 0, 0, 0], ["Ba", "2i", 0.326, 0.4822, 0.2866], ["Mn", "1b", 0, 0, 0.5], ["Cl", "2i", 0.1657, 0.2313, 0.6155], ["Cl", "2i", 0.2068, 0.7116, 0.6295], ["Cl", "2i", 0.276, 0.3618, 0.9702], ["Cl", "2i", 0.317, -0.0105, 0.272]], "relaxed_in": "r²SCAN+U+rVV10 (U = 1.7 eV on Mn)", "starting_structure": "a calculated one from the Alexandria database"}, "values": {"band_gap_eV": 2.04, "gap_type": "indirect", "valence_top_at": "near k = (0.28, 0.04, 0.01)", "conduction_bottom_at": "near k = (0.27, 0.24, 0.34)", "least_direct_gap_eV": 2.1, "least_direct_gap_at": "near k = (0.21, 0.04, 0.03)", "sizes_of_the_largest_moments_within_atomic_spheres_μB": {"Mn": 3.74}}, "ground_state": {"method": "r²SCAN+U+rVV10", "program": "dft", "energy_above_hull_meV_per_atom": 66, "band_gap_eV": 1.0, "magnetic_order": "ferromagnetic", "kind_of_order_is_decided_in_this_method": false}, "notes_on_the_results": {"notes": ["Both edges belong to the majority spin.", "The remaining notes are on the crystal's structure and ground state.", "The magnetic order is undecided, since the lowest states are too close to rank with confidence.", "The gap depends on the order: in r²SCAN+U+rVV10 and on the same k-points, another state, with opposed spins and no net moment, has a gap that is 0.06 eV wider."]}, "run_times": {"this_property": ["HSE06 single point with band energies (12 atoms, 32 k-points, bands at 7 k-points, spin-polarised): 52 s on 16 vCPUs (Intel Xeon)."]}}